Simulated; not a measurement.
{"formula": "Ba3MnMo2O9", "space_group": "C2", "property": "effective masses", "method": {"name": "r²SCAN+U without spin–orbit coupling or phonons, as the bare bands' conductivity masses, averaged over each edge's carriers at 300 K", "program": "The DFT code and BoltzTraP2 26.3.1", "known_error": "We have no test on magnets, whose masses depend strongly on the functional and the U."}, "notes": ["A carrier's mass is the harmonic mean over directions.", "The distance to the next band is the least at one k-point, among the states within 0.1 eV of the edge.", "A density-of-states mass is that of one band with both spins which would hold as many carriers.", "The moments are held in their order, which a real crystal may have lost at 300 K. Another order, even of nearly the same energy, can halve or double a heavy mass.", "Values are capped at 50 mₑ. A heavier mass is only rough, and the interpolation's noise can make it far too light.", "These masses can depend strongly on the U, and with the same U two codes differed by a quarter in one of our tests. Real carriers in such a crystal may hop as small polarons, which are left out.", "Coordinates of k are in the reciprocal axes of the conventional cell.", "The remaining notes are on the crystal's structure and ground state.", "The gap in r²SCAN+U may be too narrow, but a U on Mo or W can also open a gap in a crystal that is really a metal.", "r²SCAN+U can choose the wrong magnetic order, or give one to a crystal that really has none.", "With a U, an order of the d orbitals can distort a crystal far more than it really does."], "caution": "Some of these results are doubtful; see the notes after them.", "values": {"electron_mass_mₑ": 1.0, "electron_masses_by_direction_mₑ": {"along b": 0.66, "at 19° from [101]": 0.73, "along [10−1]": "over 50"}, "electron_density_of_states_mass_mₑ": 1.9, "effective_density_of_conduction_states_at_300_K_per_cm3": 6.6e+19, "conduction_bottom_at": "near k = (0.52, 0, −0.24)", "distance_to_the_next_conduction_band_of_its_spin_eV": 0.65, "distance_to_the_conduction_bottom_of_the_other_spin_eV": 0.76, "hole_mass_mₑ": 2.7, "hole_masses_by_direction_mₑ": {"along a": 1.5, "along b": 3.4, "along c": 6.2}, "hole_density_of_states_mass_mₑ": 4.0, "effective_density_of_valence_states_at_300_K_per_cm3": 2e+20, "valence_top_at": "zone-boundary point k = (1, 0, −0.5)", "distance_to_the_next_valence_band_of_its_spin_eV": 0.04, "distance_to_the_valence_top_of_the_other_spin_eV": 0.48}, "structure": {"cell": {"a": 10.108, "b": 5.763, "c": 7.114, "beta": 90.73}, "sites": [["Ba", "2a", 0, 0, 0], ["Ba", "4c", 0.1666, 0.495, 0.3365], ["Mn", "2b", 0, 0.9997, 0.5], ["Mo", "4c", 0.1658, 0.4944, 0.8281], ["O", "2a", 0, 0.4992, 0], ["O", "4c", 0.0872, 0.2558, 0.6772], ["O", "4c", 0.0896, 0.7346, 0.6865], ["O", "4c", 0.1745, 0.9911, 0.3248], ["O", "4c", 0.2466, 0.2756, 0.0021]], "relaxed_in": "r²SCAN+U (U = 1.7 eV on Mn and 2.7 eV on Mo)", "starting_structure": "a calculated one from the Open Quantum Materials Database"}, "ground_state": {"method": "r²SCAN+U", "program": "dft", "energy_above_hull_meV_per_atom": 11, "magnetic_order": "ferrimagnetic", "kind_of_order_is_decided_in_this_method": false}, "notes_on_the_results": {"notes": ["Electrons, whose edge lies at a point near k = (0.52, 0, −0.24): 0.66 mₑ along b, 0.73 at 19° from [101] and 75 along [10−1], with a harmonic mean of 1.04. Their density-of-states mass, that of one band with both spins which would hold as many carriers as all their valleys do, is 1.90 mₑ. At the edge's own wavevector, the next band of its spin lies 0.84 eV higher. Among the states within 0.1 eV of the edge, that vertical distance falls to about 0.65 eV. The other spin's edge lies about 0.76 eV higher.", "The real crystal may be a metal, without these band edges.", "The remaining notes are on the crystal's structure and ground state.", "The crystal's relaxation began in space group P-3m1 with 15 atoms in the primitive cell, and didn't keep that symmetry.", "The magnetic order is undecided, since the lowest states are too close to rank with confidence.", "The gap depends on the order: in r²SCAN+U and on the same k-points, another state, with opposed spins and no net moment, has a gap that is 0.43 eV wider."]}, "run_times": {"this_property": ["r²SCAN+U single point with band energies, 6 runs (15 atoms, 240 k-points, spin-polarised): from 33 s (bands at 69 k-points) to 70 s (bands at 320 k-points) on 16 vCPUs (AMD EPYC), summing to 5.3 min.", "BoltzTraP2, band interpolation and Boltzmann transport (15 atoms, 4 bands, 583 irreducible k-points): 6 s on 4 vCPUs (AMD EPYC).", "Together these used 85 vCPU-minutes."]}}